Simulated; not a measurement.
{"formula": "KRa2Ni2F9", "space_group": "R3m", "property": "band gap", "method": {"name": "HSE06, without phonons or spin–orbit coupling, but for the values that name the coupling", "program": "dft", "known_error": "In our tests on 44 magnetic insulators of 3d metals, HSE06 missed the measured gap, mostly an edge of absorption, by 0.7 eV on average, and was usually too wide."}, "notes": ["The least direct gap is taken within one spin.", "Excitations within a partly filled d shell can absorb light far below this gap.", "That is with the moments along c, and is only an estimate, since a magnet's band edges may be other states in the two methods.", "Coordinates of k are in the reciprocal axes of the conventional cell.", "The remaining notes are on the crystal's structure and ground state.", "Nearly all the compounds of Ra from which the hull is built are copies of like elements' compounds, so a missing competing phase is likelier than usual.", "r²SCAN+U can choose the wrong magnetic order, or give one to a crystal that really has none."], "structure": {"cell": {"a": 5.825, "c": 21.244}, "sites": [["K", "3a", 0, 0, 0], ["Ra", "3a", 0, 0, 0.213], ["Ra", "3a", 0, 0, 0.4189], ["Ni", "3a", 0, 0, 0.6042], ["Ni", "3a", 0, 0, 0.8213], ["F", "9b", 0.1658, 0.8342, 0.3169], ["F", "9b", 0.1644, 0.8356, 0.5438], ["F", "9b", 0.1665, 0.8335, 0.7734]], "relaxed_in": "r²SCAN+U (U = 2.4 eV on Ni)", "starting_structure": "a guess, made by putting other elements into another crystal's structure, with its cell estimated from like compounds, by learned potentials and a fit to DFT's volumes"}, "values": {"band_gap_eV": 6.32, "gap_type": "between opposite spins", "valence_top_at": "Γ", "conduction_bottom_at": "zone-boundary point k = (0.5, 0, 0.5)", "least_direct_gap_eV": 6.39, "least_direct_gap_at": "zone-boundary point k = (0.5, 0, 0.5)", "band_gap_with_spin_orbit_eV": 6.29, "sizes_of_the_largest_moments_within_atomic_spheres_μB": {"Ni": 1.74}}, "ground_state": {"method": "r²SCAN+U", "program": "dft", "energy_above_hull_meV_per_atom": 12, "band_gap_eV": 5.19, "band_gap_with_spin_orbit_eV": 5.16, "magnetic_order": "ferrimagnetic"}, "notes_on_the_results": {"notes": ["The valence top is in the spin of the negative moments, and the conduction bottom in the other.", "The gap with spin–orbit coupling is HSE06's, less the 0.03 eV that the coupling takes from the gap in r²SCAN+U on this structure.", "The remaining notes are on the crystal's structure and ground state.", "Its opposed Ni moments are equal, as in an antiferromagnet, and it counts as ferrimagnetic only because no symmetry relates their sites."]}, "run_times": {"this_property": ["HSE06 single point with band energies (14 atoms, 25 k-points, bands at 3 k-points, spin-polarised): 50 s on 16 vCPUs (Intel Xeon)."]}}